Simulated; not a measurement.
{"formula": "Cs4YNp3S8", "space_group": "R-3m", "property": "Mössbauer parameters", "of": {"nucleus": "237Np"}, "method": {"name": "r²SCAN+rVV10", "program": "dft", "known_error": "In our tests its isomer shifts missed 6 measured ones by 6 mm/s on average, of a range of 92."}, "notes": ["The parameters are for atoms at rest. They are calculated with harder PAW data than usual. Velocities are for the γ ray of 59.54 keV. The coupling is eQVzz, for the ground level's tabulated quadrupole moment Q of +3886 mb (Stone, IAEA, INDC(NDS)-0833, 2021).", "The isomer shift is against NpAl₂, from the density at the nucleus by a straight line that is fitted to the measured shifts of 6 sites. So few sites, of which only one is in a metal, make the known error itself unsure. The one of Np(VI) was missed by 16 mm/s when it was left out of the fit. We haven't compared this nucleus's calculated couplings with measured ones.", "Spin–orbit coupling is left out, which can move the gradients at and beside Np. In our tests it moved some heavy elements' by next to nothing, and Bi's in Bi₂Se₃ by over half.", "The gradients are those of the magnetic state, whose order, uneven filling of the orbitals or slight distortion can give a site a gradient or an asymmetry that the structure's symmetry forbids.", "The remaining notes are on the crystal's structure and ground state.", "A partly filled 5f shell has several states in r²SCAN, and a calculation can end in one that is up to 0.1 eV per atom above the lowest, with another gap and another ranking of the magnetic orders.", "The ground state's moments on neptunium are the spins alone, without the orbital moments that spin–orbit coupling brings. The real moments on neptunium, and their order, may be quite different, or they may vanish.", "r²SCAN puts the filled 5f levels of neptunium too high and the empty ones too low, so the real gap may be much wider than r²SCAN's.", "The ground state's two gaps alone don't show whether spin–orbit coupling has inverted the bands.", "With spin–orbit coupling a gap in r²SCAN+rVV10 is usually too narrow, unless the bands are inverted, so it needn't be nearer the real one than the gap without.", "r²SCAN+rVV10 can choose the wrong magnetic order, or give one to a crystal that really has none."], "caution": "The crystal's structure or ground state is in some doubt; see the notes after the results.", "values": {"sites": {"Np": {"isomer_shift_mm_per_s": 22, "quadrupole_coupling_mm_per_s": null}}}, "structure": {"cell": {"a": 8.313, "c": 24.036}, "sites": [["Cs", "3a", 0, 0, 0], ["Cs", "9e", 0.5, 0, 0], ["Y", "3b", 0, 0, 0.5], ["Np", "9d", 0.5, 0, 0.5], ["S", "6c", 0, 0, 0.2284], ["S", "18h", 0.1637, 0.8363, 0.5615]], "relaxed_in": "r²SCAN+rVV10", "starting_structure": "a calculated one from the Alexandria database"}, "ground_state": {"method": "r²SCAN+rVV10", "program": "dft", "energy_above_hull_meV_per_atom": 0, "magnetic_order": "ferromagnetic", "kind_of_order_is_decided_in_this_method": false}, "notes_on_the_results": {"notes": ["At Np the calculation gives a quadrupole coupling eQVzz of +35.63 mm/s, from Vzz = +18.2 at 65° to its shortest bond (to S) and η = 0.10, with Vzz in 10²¹ V/m².", "No quadrupole coupling is given as a value, since the f shell may be partly filled, and this calculation can't be relied on for which of its orbitals are filled.", "No hyperfine field is given, since at Np it usually comes mostly from the 5f electrons' orbital moment, which needs spin–orbit coupling.", "The remaining notes are on the crystal's structure and ground state.", "The magnetic order is undecided, since the lowest states are too close to rank with confidence.", "The gap depends on the order: in r²SCAN+rVV10 and on the same k-points, another state, with opposed spins and no net moment, has a gap that is 0.13 eV wider."]}, "run_times": {"this_property": ["r²SCAN+rVV10 single point with electric field gradients (16 atoms, 98 k-points, spin-polarised, 800 eV cutoff): 7.2 min on 16 vCPUs (Intel Xeon)."]}}